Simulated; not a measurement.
{"formula": "ZnIn2Se2S2", "space_group": "P1", "property": "point defect", "of": {"defect": "N on S's site", "site": ["S", "1a", 0.3499, 0.3689, 0.2528]}, "method": {"name": "HSE06 supercell at one k-point, with the atoms held where r²SCAN+rVV10 left them after a search in PBEsol, and corrected for its size", "program": "VASP 6.6.1, with our DFT code for the band gap and the permittivities, and pydefect 0.10.1 for the correction"}, "notes": ["Charges from +3 to −1 were calculated, in a supercell of 49 atoms whose images lie 10.5 Å apart. There, at one mean-value k-point, away from Γ, VASP relaxed 21 defect structures with PBEsol, and then, with r²SCAN+rVV10, the best at each charge that the defect held. A relaxation stops, often at its first step in the second functional, once it is predicted to gain under 4 meV more in the first or 8 meV in the second, and that gain is counted. One that runs out of steps may have up to 50 meV left. The size correction (after Kumagai and Oba) uses a static permittivity of 9.3 to 10.2 by axis. Of two sites it is on the one that is lowest at a charge of −1, by 0.02 eV in PBEsol. Its other charges were started only there, and on another site its levels may differ.", "Only the nearest neighbours are listed, so longer bonds may be left out.", "The remaining notes are on the crystal's structure and ground state.", "The gap in r²SCAN+rVV10 is typically 20 to 30% too narrow, by our tests."], "structure": {"cell": {"a": 5.554, "b": 5.603, "c": 6.878, "alpha": 113.34, "beta": 113.83, "gamma": 89.97}, "sites": [["Zn", "1a", 0, 0, 0], ["In", "1a", 0.5019, 0.4864, 0.0034], ["In", "1a", 0.7421, 0.2404, 0.5018], ["Se", "1a", 0.1322, 0.6447, 0.7328], ["Se", "1a", 0.9236, 0.8591, 0.2698], ["S", "1a", 0.3499, 0.3689, 0.2528], ["S", "1a", 0.6189, 0.0925, 0.7507]], "relaxed_in": "r²SCAN+rVV10", "starting_structure": "a calculated one from the Open Quantum Materials Database"}, "values": {"host_band_gap_eV": 2.18, "stable_charges": [0, -1], "transition_levels": [{"charges": "0/-1", "above_valence_band_eV": 1.13, "below_conduction_band_eV": 1.05}]}, "ground_state": {"method": "r²SCAN+rVV10", "program": "our DFT code", "energy_above_hull_meV_per_atom": 18, "magnetic_order": "none"}, "notes_on_the_results": {"notes": ["VASP then ran HSE06 on two of the defect's structures and on the perfect cell, with the atoms held. Those are the states that were stable in r²SCAN or might become so, and the hybrid hasn't tested any other charge. The valence-band top is the perfect cell's highest level, moved by r²SCAN's step from its k-point to the true top, and the gap of 2.2 eV is HSE06's by our DFT code.", "As the Fermi level rises through the gap, the defect's charge goes from 0 to −1. (0/−1) lies 1.13 eV above the valence-band top and 1.05 eV below the conduction-band bottom. No positive state was found to be stable in the gap.", "Counting from the valence-band top, the study from r²SCAN+rVV10's energies, in the same gap, has (0/−1) at 1.04 eV.", "At a charge of −1, it has 1 Zn at 1.93 Å and 2 In at 2.08 Å, where S had 1 Zn at 2.34 Å and 2 In at 2.48 Å, and lies 0.3 Å off the site. At a charge of 0, with one unpaired electron and 83% of the atoms' spin on one N, it has 1 Zn at 1.97 Å and 2 In at 2.15 Å, where S had 1 Zn at 2.34 Å and 2 In at 2.48 Å, and lies 0.6 Å off the site."], "on_the_method": {"known_error": "Only two deep acceptors' levels were checked, which were 0.06 and 0.13 eV deeper than measured."}}, "run_times": {"this_property": ["Our DFT code, r²SCAN single point (7 atoms, 4×4×4 k-mesh): 13 s on 4 vCPUs (AMD EPYC).", "Our DFT code, r²SCAN single point (7 atoms, 294 k-points): 16 s on 16 vCPUs (AMD EPYC).", "Our DFT code, r²SCAN single point with band energies (7 atoms, 4×4×4 k-mesh, bands at 202 k-points): 14 s on 16 vCPUs (AMD EPYC).", "Our DFT code, r²SCAN single point with band energies (7 atoms, 4×4×4 k-mesh, bands at 7 k-points): 12 s on 4 vCPUs (AMD EPYC).", "Our DFT code, HSE06 single point (7 atoms, 4×4×4 k-mesh): 50 s on 16 vCPUs (AMD EPYC).", "Our DFT code, r²SCAN single point with band energies (7 atoms, 150 k-points, bands at 4 k-points): 27 s on 4 vCPUs (Intel Xeon).", "Our DFT code, r²SCAN DFPT Γ-point phonons, permittivity and Born charges with their ground state (7 atoms, 96 k-points, 294-point k-mesh for the density and further k-points of its own for the field's response): 85 s on 16 vCPUs (AMD EPYC).", "pydefect, finite-size charge corrections, 23 runs: 2 to 3 s each on 4 vCPUs, summing to 51 s.", "Its runs, timed or not, include those on the perfect crystal, and the semilocal search for the defect's structures."]}}